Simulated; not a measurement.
{"formula": "CaCoAs2", "space_group": "P4/nmm", "property": "electric field gradients and quadrupole couplings", "method": {"name": "r²SCAN", "program": "dft", "known_error": "In our tests on 74 crystals, none a known magnet or with a U, 83 quadrupole couplings lay typically 10% from the measured ones, but small ones can be far off, and in four salts with nearly degenerate d orbitals Fe's Mössbauer splittings were mostly 1.6 to 3 times too large."}, "notes": ["The gradients are for atoms at rest. Vzz is the tensor's principal value of largest size. A coupling is the size of eQVzz/h, for the isotope's tabulated quadrupole moment Q (Stone, IAEA, INDC(NDS)-0833, 2021). A site's number counts its element's sites in the structure's order.", "The gradients are those of the magnetic state, whose order, uneven filling of the orbitals or slight distortion can give a site a gradient or an asymmetry that the structure's symmetry forbids. Where it makes a site's atoms differ, the largest is given. An NQR line leaves out the hyperfine field of that order, which would split it.", "The remaining notes are on the crystal's structure and ground state.", "r²SCAN puts the magnetic metals Cr, Fe and Co too low in energy beside many of their compounds, so one that has been made can seem unstable, most of all where that element is among its competing phases.", "r²SCAN can give a metal moments that are too large, or that the real one lacks, and can choose the wrong order."], "caution": "Some of these results are doubtful; see the notes after them.", "values": {"sites": {"Ca": {"Vzz_1e21_V_per_m2": -0.96, "asymmetry": 0.31, "isotope": "43Ca", "quadrupole_coupling_size_MHz": 0.951, "highest_NQR_line_MHz": 0.202}, "Co": {"Vzz_1e21_V_per_m2": 1.83, "asymmetry": 0.26, "isotope": "59Co", "quadrupole_coupling_size_MHz": 18.6, "highest_NQR_line_MHz": 3.95}, "As1": {"Vzz_1e21_V_per_m2": -31.8, "asymmetry": 0.01, "Vzz_axis": "along c", "isotope": "75As", "quadrupole_coupling_size_MHz": 239, "highest_NQR_line_MHz": 120}, "As2": {"Vzz_1e21_V_per_m2": 0.49, "asymmetry": 0.16, "Vzz_axis": "at right angles to c", "isotope": "75As", "quadrupole_coupling_size_MHz": 3.67, "highest_NQR_line_MHz": 1.84}}}, "structure": {"origin_choice": 2, "cell": {"a": 3.905, "c": 9.971}, "sites": [["Ca", "2c", 0.25, 0.25, 0.2655], ["Co", "2a", 0.75, 0.25, 0], ["As", "2b", 0.75, 0.25, 0.5], ["As", "2c", 0.25, 0.25, 0.8736]], "relaxed_in": "r²SCAN", "starting_structure": "a calculated one from the Alexandria database"}, "ground_state": {"method": "r²SCAN", "program": "dft", "energy_above_hull_meV_per_atom": 58, "magnetic_order": "antiferromagnetic"}, "notes_on_the_results": {"notes": ["At As2, a coarser mesh of k-points changes the gradient by 9%.", "By Löwdin's projections, As1's p orbital along the axis of Vzz holds 1.52 electrons, and the two across it 1.00 each on average; As2's p orbital along the axis of Vzz holds 1.30 electrons, and the two across it 1.31 each on average. These counts move charge from anions to cations, so they compare only between sites with like neighbours, and to about 0.03 electron. In our tests such counts followed large changes of a gradient, but not always those of about 10%.", "At Ca and Co, a coarser mesh of k-points may change the gradient by up to a quarter, or by 0.04 × 10²¹ V/m² where it is small.", "The remaining notes are on the crystal's structure and ground state.", "In its magnetic order, a distortion strains the crystal by up to 1.2%, which is averaged out in the structure that is given."]}, "run_times": {"this_property": ["r²SCAN single point with electric field gradients, 2 runs (16 atoms, spin-polarised): 53 s (294 k-points) and 91 s (630 k-points) on 16 vCPUs (AMD EPYC).", "r²SCAN single point (16 atoms, 400 k-points, spin-polarised): 92 s on 16 vCPUs (AMD EPYC).", "Together these used 63 vCPU-minutes."]}}